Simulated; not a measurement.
{"formula": "YMnNiSi2", "space_group": "I-4m2", "property": "magnetic ground state among collinear orders", "method": {"name": "r²SCAN", "program": "dft", "known_error": "On metals of V to Ni other than oxides and halides in our tests, it told rightly whether a magnet has a net moment or is an antiferromagnet in 82 of 96, made strong magnets' net moments 14% too large on average, and gave moments to 13 of 22 that have no magnetic order. Its competing phases and elements may have used any of our builds. Put on one zero, their energies agreed within 0.13 meV per atom in nine of ten, but about one magnetic run in fifty ended in another state."}, "notes": ["The moments are spins alone, and a site's is that within a sphere whose radius is about 0.4 of its atom's shortest bond.", "Moments that are too large can reverse the polarisation's sign, as they do in iron.", "In our tests r²SCAN made most magnetic metals' net moments too large, a few by over half. A weak moment can be several times too large, and even a large one may not be real."], "caution": "Some of these results are doubtful; see the notes after them.", "structure": {"cell": {"a": 3.963, "c": 10.072}, "sites": [["Y", "2a", 0, 0, 0], ["Mn", "2c", 0, 0.5, 0.25], ["Ni", "2d", 0, 0.5, 0.75], ["Si", "4e", 0, 0, 0.3815]], "relaxed_in": "r²SCAN", "starting_structure": "a calculated one from the Open Quantum Materials Database"}, "values": {"magnetic_order": "ferromagnetic", "kind_of_order_is_decided_in_this_method": true, "net_moment_μB_per_formula_unit": 3.93, "magnetisation_T": 0.58, "site_moments_μB": {"Y": 0.05, "Mn": 3.32, "Ni": 0.39, "Si": -0.04}, "spin_polarisation_at_fermi_level_percent": -14, "list_of_orders": [{"order": "parallel spins", "energy_meV_per_magnetic_atom": 0}, {"order": "spins opposed in 1/4 of the Mn–Mn pairs at 3.96 Å and 1/4 at 5.76 Å", "energy_meV_per_magnetic_atom": 14.5}, {"order": "spins opposed in half of the Mn–Mn pairs at 3.96 Å and half at 5.76 Å", "energy_meV_per_magnetic_atom": 44}, {"order": "spins opposed in all of the Mn–Mn pairs at 3.96 Å and half at 5.76 Å", "energy_meV_per_magnetic_atom": 60}]}, "ground_state": {"method": "r²SCAN", "program": "dft", "energy_above_hull_meV_per_atom": 13}, "notes_on_the_results": {"notes": ["By their coarse meshes of k-points, the list's energies can be several meV off.", "The polarisation is averaged over about 0.1 eV, and is negative since it favours the minority spin.", "This is the lowest state found from six collinear starts. The list's distances and energies, per Mn, are from rougher runs with fewer k-points, on the structure relaxed from parallel spins. With the two compared states relaxed and with the full k-points, the best other state lies 8.9 meV per Mn higher. The best other state turns over less often than the simplest orders do, as with two layers up and two down, or unevenly, as with one spin in four. Against parallel spins, the lowest of the simplest lies at +33 meV per Mn with the full k-points. The list leaves out further states, from +104 up."]}}